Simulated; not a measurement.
{"series": "AlH2Br*, on the clean faces of conductors", "what_changes": "the face", "about": "These values are gathered from the members' own records, and the series may have further members that aren't given here. A pair of members is compared in the methods that have both. The methods disagree on it if two put it in opposite orders, each by more than any stated margin, and it's otherwise too close to tell if one is within that margin. Signs are counted likewise. A percentage is null where the mean size is within the margin. Agreement between methods doesn't show that they're right.", "quantities": [{"quantity": "the energy of AlH2Br(g) → AlH2Br*, in eV", "methods_and_checks": ["Plane-wave PAW DFT. rev-vdW-DF2 made the structures and vibrations, from starts that learned potentials proposed, and r²SCAN+rVV10, optB88-vdW and RPBE are single points on those structures. optB88-vdW is close kin to rev-vdW-DF2, so their agreement shows little, and RPBE has no dispersion, so it binds large fragments too weakly. A star marks what is adsorbed. Each fragment is alone in its cell on a clean face, where a film that grows is crowded and rough. Energies are electronic, with no zero-point energy unless they say so. Against 9 binding energies of H, O and small molecules on Ru, Rh and Ir, derived from measurements, the mean absolute error was 0.33 eV (29% of the mean size) in rev-vdW-DF2, 0.49 (43%) in r²SCAN+rVV10, 0.33 (29%) in optB88-vdW and 0.29 (25%) in RPBE. In rev-vdW-DF2, all of them were too strong. RPBE's error is mostly that of NH₃ and two alkanes, which it binds too weakly or not at all. In rev-vdW-DF2, 7 differences between them of over 0.2 eV (0.61 on average) were 25% off, and 100% had the right sign. So rev-vdW-DF2 missed our pass mark (0.2 eV and 25%, with differences under 50% off and 85% right in sign). Trends between faces are barely tested. No measured case had a halogen, a precursor or a large ligand, or was on Mo or a compound. In all 26 whole reactions that were checked against tabulated enthalpies (of metal halides, carbonyls and RuO₄), all four methods put the way from the gaseous precursor to the film too far uphill, by a mean 1.6 to 1.9 eV a molecule (47% to 57% of the mean size). Their spread doesn't show this error, and how it's shared among the steps is unknown."], "members": [{"member": "Al₃Sc(111)", "note": "In DFT 2 of its 5 starts didn't stay whole, and the lowest of those became AlHBr* + H*, so this minimum may be a high and short-lived one, whose energy is no guide to how strongly the face binds it.", "rev-vdW-DF2": -1.75, "r²SCAN+rVV10": -1.92, "optB88-vdW": -1.74, "RPBE": -1.12}, {"member": "Al₃Ta(110)", "rev-vdW-DF2": -2.18, "r²SCAN+rVV10": -2.44, "optB88-vdW": -2.12, "RPBE": -1.67}, {"member": "Al₃Ti(110)", "rev-vdW-DF2": -1.96, "r²SCAN+rVV10": -2.2, "optB88-vdW": -1.9, "RPBE": -1.46}, {"member": "D0₂₃-ZrAl₃(110)", "rev-vdW-DF2": -2.21, "r²SCAN+rVV10": -2.45, "optB88-vdW": -2.15, "RPBE": -1.72}, {"member": "Mo(110)", "note": "In DFT 2 of its 4 starts didn't stay whole, and the lowest of those became AlBr* + 2 H*, so this minimum may be a high and short-lived one, whose energy is no guide to how strongly the face binds it.", "rev-vdW-DF2": -3.13, "r²SCAN+rVV10": -3.49, "optB88-vdW": -3.05, "RPBE": -2.59}, {"member": "W(110)", "note": "In DFT 1 of its 4 starts didn't stay whole, and the lowest of those became AlHBr* + H*, so this minimum may be a high and short-lived one, whose energy is no guide to how strongly the face binds it.", "rev-vdW-DF2": -3.41, "r²SCAN+rVV10": -3.89, "optB88-vdW": -3.29, "RPBE": -2.91}, {"member": "γ-TiAl(110)", "note": "It is 0.13 eV higher in rev-vdW-DF2 in the lowest pose found with no bond past the usual limit.", "rev-vdW-DF2": -2.17, "r²SCAN+rVV10": -2.42, "optB88-vdW": -2.1, "RPBE": -1.61}], "agreement": {"margin": 0.05, "all methods but RPBE": {"on_each_member's_sign": {"agree": 7, "disagree": 0}, "on_each_pair's_order": {"agree": 18, "disagree": 0, "too_close_to_tell": 3}}, "all methods": {"on_each_member's_sign": {"agree": 7, "disagree": 0}, "on_each_pair's_order": {"agree": 18, "disagree": 0, "too_close_to_tell": 3}}, "r²SCAN+rVV10 against rev-vdW-DF2": {"on_each_member's_sign": {"agree": 7, "disagree": 0}, "on_each_pair's_order": {"agree": 18, "disagree": 0, "too_close_to_tell": 3}, "mean_difference": -0.286, "mean_absolute_difference_as_percent_of_the_mean_size": 11.9, "mean_absolute_difference_in_changes_between_members_as_percent_of_their_mean_size": 16.2}, "optB88-vdW against rev-vdW-DF2": {"on_each_member's_sign": {"agree": 7, "disagree": 0}, "on_each_pair's_order": {"agree": 18, "disagree": 0, "too_close_to_tell": 3}, "mean_difference": 0.0657, "mean_absolute_difference_as_percent_of_the_mean_size": 2.7, "mean_absolute_difference_in_changes_between_members_as_percent_of_their_mean_size": 5.2}, "RPBE against rev-vdW-DF2": {"on_each_member's_sign": {"agree": 7, "disagree": 0}, "on_each_pair's_order": {"agree": 18, "disagree": 0, "too_close_to_tell": 3}, "mean_difference": 0.533, "mean_absolute_difference_as_percent_of_the_mean_size": 22.2, "mean_absolute_difference_in_changes_between_members_as_percent_of_their_mean_size": 7.9}}}]}